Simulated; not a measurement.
{"formula": "CaAg2", "space_group": "Cmcm", "property": "electric field gradients and quadrupole couplings", "method": {"name": "r²SCAN", "program": "dft", "known_error": "In our tests on 74 crystals, 83 quadrupole couplings of various elements lay typically 10% from the measured ones, and within 25% four times in five, though small ones can be far off."}, "notes": ["The gradients are for atoms at rest. Vzz is the tensor's principal value of largest size. A coupling is the size of eQVzz/h, for the isotope's tabulated quadrupole moment Q (Stone, IAEA, INDC(NDS)-0833, 2021). A site's number counts its element's sites in the structure's order."], "caution": "Some of these results are doubtful; see the notes after them.", "values": {"sites": {"Ca": {"Vzz_1e21_V_per_m2": -0.97, "asymmetry": 0.26, "Vzz_axis": "along b (towards a neighbouring Ag)", "isotope": "43Ca", "quadrupole_coupling_size_MHz": 0.959, "highest_NQR_line_MHz": 0.204}, "Ag1": {"Vzz_1e21_V_per_m2": 8.54, "asymmetry": 0.3}, "Ag2": {"Vzz_1e21_V_per_m2": 7.95, "asymmetry": 0.63}}}, "structure": {"cell": {"a": 4.544, "b": 10.265, "c": 5.861}, "sites": [["Ca", "4c", 0, 0.2949, 0.25], ["Ag", "4a", 0, 0, 0], ["Ag", "4c", 0, 0.588, 0.25]], "relaxed_in": "r²SCAN", "starting_structure": "a calculated one from the Alexandria database"}, "ground_state": {"method": "r²SCAN", "program": "dft", "energy_above_hull_meV_per_atom": 27, "magnetic_order": "none"}, "notes_on_the_results": {"notes": ["At Ag1 and Ag2, a coarser mesh of k-points may change the gradient by up to a quarter, or by 0.04 × 10²¹ V/m² where it is small.", "The remaining notes are on the crystal's structure and ground state.", "The crystal lies 27 meV per atom above another structure of this formula, one from the Materials Project in space group Imma."]}, "run_times": {"this_property": ["r²SCAN single point with electric field gradients, 2 runs (6 atoms): 9 s (1,536 k-points) and 16 s (2,880 k-points) on 16 vCPUs (AMD EPYC)."]}}